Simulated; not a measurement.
{"formula": "CaVSi2O6", "space_group": "C2/c", "property": "phonon spectrum", "method": {"name": "harmonic phonons by finite displacements in r²SCAN+U", "program": "The DFT code for the forces and phonopy 4.13 for the interpolation, with our own scripts for the force constants and sums", "known_error": "In our tests of r²SCAN on magnetic insulators, mostly with a U, the highest optical frequency at Γ, without any longitudinal shift, was typically 1% from the measured one and at worst 35% (17 crystals), and the entropy, which lacks the spins' part, up to 22% too low (4)."}, "notes": ["The force constants are from frozen waves at 6 distinct wavevectors, on a superlattice that is at least 10 Å across.", "The LO–TO splitting is from Born charges and ε∞ found by perturbation theory with PBEsol+U, on the crystal as relaxed in PBEsol+U, with a U of 2.4 eV on V, so the longitudinal modes and the highest frequency are less sure than the rest.", "The optical frequencies at Γ are without the shift of the longitudinal modes.", "The sums over the modes are given whether or not the crystal survives to each temperature, and leave out anharmonicity, thermal expansion and the spins' part.", "An instability between the calculated wavevectors could be missed, as could a weak one to a uniform strain.", "The Debye temperature is that of a Debye spectrum with the same mean frequency, and can lie far from the usual one, which rests on the sound waves.", "The dispersion's lines are in the reciprocal axes of the conventional cell, and run from Γ up to the wave that doubles the primitive cell. A point with * is interpolated, which is least sure for the lowest branches, and can make a real mode imaginary. At ζ = 0 the longitudinal modes have their shift for that direction.", "Wavevectors q are in the reciprocal axes of the conventional cell.", "The remaining notes are on the crystal's structure and ground state.", "In our tests on oxides, the gap in r²SCAN with a U missed measured ones by 0.5 eV on average, and was about as often too wide as too narrow.", "r²SCAN+U can choose the wrong magnetic order, or give one to a crystal that really has none."], "values": {"has_imaginary_modes": false, "highest_frequency_cm-1": 1149, "optical_frequencies_at_gamma_cm-1": [107, 122, 125, 145, 152, 164, 167, 190, 197, 203, 206, 240, 243, 244, 253, 283, 288, 308, 310, 310, 326, 334, 334, 353, 358, 373, 376, 379, 396, 404, 419, 446, 458, 473, 488, 495, 500, 505, 507, 520, 549, 622, 656, 676, 708, 868, 869, 908, 917, 960, 966, 975, 1008, 1032, 1033, 1047, 1054], "highest_longitudinal_frequency_at_gamma_cm-1": 1126, "frequencies_at_zone_boundary_cm-1": {"q = (1/2, 1/2, 0)": [82, 91, 96, 111, 132, 138, 144, 162, 164, 173, 194, 201, 212, 230, 238, 247, 248, 256, 278, 279, 292, 313, 320, 326, 327, 334, 352, 365, 369, 374, 378, 392, 413, 420, 446, 460, 469, 480, 494, 503, 510, 512, 537, 553, 629, 660, 687, 701, 868, 869, 911, 916, 967, 976, 983, 1009, 1033, 1034, 1053, 1133], "q = (1/2, 1/2, 1/2)": [96, 114, 132, 134, 151, 151, 171, 174, 186, 193, 205, 211, 225, 243, 250, 257, 272, 272, 282, 289, 293, 303, 308, 311, 317, 338, 338, 344, 370, 381, 382, 387, 423, 423, 432, 440, 458, 466, 473, 482, 538, 538, 544, 553, 648, 649, 672, 674, 914, 918, 926, 935, 960, 962, 981, 982, 1036, 1038, 1055, 1072], "q = (1, 0, 0)": [96, 106, 121, 126, 137, 142, 151, 171, 171, 187, 204, 210, 219, 237, 250, 251, 253, 254, 278, 290, 293, 296, 298, 314, 325, 338, 356, 358, 365, 368, 379, 384, 417, 427, 446, 450, 464, 474, 494, 505, 506, 509, 509, 573, 641, 660, 692, 694, 868, 869, 908, 920, 962, 963, 989, 1012, 1029, 1034, 1052, 1149], "q = (0, 0, 1/2)": [98, 98, 118, 118, 137, 137, 147, 147, 186, 186, 215, 215, 217, 217, 245, 245, 269, 269, 295, 295, 305, 305, 317, 317, 329, 329, 352, 352, 367, 367, 393, 393, 424, 424, 434, 434, 452, 452, 489, 489, 532, 532, 564, 564, 651, 651, 669, 669, 918, 918, 940, 940, 954, 954, 986, 986, 1037, 1037, 1051, 1051], "q = (1, 0, 1/2)": [139, 139, 140, 140, 162, 162, 184, 184, 194, 194, 201, 201, 241, 241, 252, 252, 272, 272, 287, 287, 294, 294, 317, 317, 318, 318, 334, 334, 365, 365, 390, 390, 424, 424, 440, 440, 452, 452, 480, 480, 538, 538, 549, 549, 631, 631, 684, 684, 917, 917, 920, 920, 961, 961, 984, 984, 1036, 1036, 1074, 1074]}, "dispersion_cm-1": {"(ζ, 0, 0)": {"ζ = 0": [0, 0, 0, 107, 125, 141, 145, 153, 164, 167, 190, 197, 203, 206, 240, 243, 246, 255, 283, 298, 308, 310, 326, 334, 334, 334, 353, 358, 373, 376, 396, 404, 407, 421, 446, 459, 473, 488, 495, 500, 506, 507, 520, 549, 637, 656, 676, 708, 868, 869, 908, 917, 966, 975, 995, 1008, 1032, 1033, 1054, 1125], "ζ = 1/2*": [69, 78, 118, 127, 129, 137, 139, 164, 166, 177, 193, 195, 206, 220, 225, 244, 253, 263, 275, 298, 298, 306, 319, 327, 334, 341, 358, 364, 368, 376, 386, 392, 405, 426, 438, 459, 470, 477, 499, 500, 505, 511, 515, 562, 640, 659, 681, 704, 868, 869, 910, 915, 963, 980, 981, 1009, 1033, 1033, 1053, 1138], "ζ = 1": [96, 106, 121, 126, 137, 142, 151, 171, 171, 187, 204, 210, 219, 237, 250, 251, 253, 254, 278, 290, 293, 296, 298, 314, 325, 338, 356, 358, 365, 368, 379, 384, 417, 427, 446, 450, 464, 474, 494, 505, 506, 509, 509, 573, 641, 660, 692, 694, 868, 869, 908, 920, 962, 963, 989, 1012, 1029, 1034, 1052, 1149]}, "(0, ζ, 0)": {"ζ = 0": [0, 0, 0, 107, 122, 125, 145, 152, 164, 167, 190, 197, 203, 237, 240, 243, 244, 253, 283, 288, 309, 310, 310, 326, 334, 338, 353, 360, 373, 376, 379, 396, 408, 419, 446, 458, 481, 495, 500, 504, 505, 520, 546, 549, 622, 656, 681, 708, 868, 869, 908, 925, 960, 975, 987, 1008, 1032, 1033, 1047, 1122], "ζ = 1/2*": [71, 85, 118, 119, 125, 139, 143, 155, 163, 172, 190, 196, 212, 227, 238, 244, 257, 260, 273, 286, 299, 310, 315, 324, 329, 336, 352, 355, 365, 373, 381, 388, 416, 421, 446, 465, 466, 480, 498, 504, 507, 510, 528, 564, 633, 659, 688, 701, 868, 868, 908, 923, 959, 972, 986, 1013, 1032, 1041, 1043, 1133], "ζ = 1": [96, 106, 121, 126, 137, 142, 151, 171, 171, 187, 204, 210, 219, 237, 250, 251, 253, 254, 278, 290, 293, 296, 298, 314, 325, 338, 356, 358, 365, 368, 379, 384, 417, 427, 446, 450, 464, 474, 494, 505, 506, 509, 509, 573, 641, 660, 692, 694, 868, 869, 908, 920, 962, 963, 989, 1012, 1029, 1034, 1052, 1149]}, "(0, 0, ζ)": {"ζ = 0": [0, 0, 0, 107, 125, 125, 145, 153, 164, 167, 190, 197, 203, 206, 240, 243, 246, 255, 283, 289, 308, 310, 318, 326, 334, 334, 353, 358, 373, 376, 389, 396, 404, 419, 446, 473, 488, 495, 500, 503, 507, 520, 549, 564, 622, 656, 676, 708, 869, 908, 917, 940, 966, 970, 975, 1008, 1032, 1033, 1054, 1068], "ζ = 1/4*": [62, 66, 109, 120, 125, 149, 159, 165, 175, 190, 191, 199, 205, 205, 221, 246, 255, 260, 279, 288, 301, 308, 318, 319, 334, 339, 342, 369, 373, 377, 379, 404, 409, 423, 432, 464, 464, 480, 500, 506, 514, 530, 536, 570, 625, 655, 676, 697, 888, 918, 924, 941, 965, 966, 971, 1000, 1033, 1037, 1048, 1064], "ζ = 1/2": [98, 98, 118, 118, 137, 137, 147, 147, 186, 186, 215, 215, 217, 217, 245, 245, 269, 269, 295, 295, 305, 305, 317, 317, 329, 329, 352, 352, 367, 367, 393, 393, 424, 424, 434, 434, 452, 452, 489, 489, 532, 532, 564, 564, 651, 651, 669, 669, 918, 918, 940, 940, 954, 954, 986, 986, 1037, 1037, 1051, 1051]}}, "density_of_states": {"bin_width_cm-1": 100, "percent_of_modes": [2, 16, 18, 18, 12, 8, 6, 1, 2, 11, 7, 1]}, "mean_frequency_cm-1": 469, "mean_frequency_by_element_cm-1": {"Ca": 209, "V": 266, "Si": 586, "O": 508}, "debye_temperature_of_the_mean_frequency_K": 900, "widest_gap_cm-1": 160, "branch_groups": [{"branches": 44, "range_cm-1": [0, 573], "kinetic_energy_percent": {"O": 58, "Si": 14, "Ca": 14, "V": 14}}, {"branches": 4, "range_cm-1": [618, 708], "kinetic_energy_percent": {"Si": 53, "O": 46}}, {"branches": 8, "range_cm-1": [868, 1014], "kinetic_energy_percent": {"O": 77, "Si": 23}}, {"branches": 4, "range_cm-1": [1029, 1149], "kinetic_energy_percent": {"O": 58, "Si": 42}}], "zero_point_energy_meV_per_atom": 87.3, "vibrational_free_energy_meV_per_atom": {"50 K": 87, "100 K": 86, "200 K": 80, "298 K": 68, "600 K": -3, "1000 K": -148}, "vibrational_entropy_J_per_K_mol_atoms": {"50 K": 0.5, "100 K": 2.9, "200 K": 9.2, "298 K": 15.1, "600 K": 28.8, "1000 K": 40.5}, "isochoric_heat_capacity_J_per_K_mol_atoms": {"50 K": 1.6, "100 K": 5.8, "200 K": 12.7, "298 K": 16.7, "600 K": 21.9, "1000 K": 23.7}, "isochoric_specific_heat_at_298_K_J_per_g_K": 0.687, "mean_on_site_force_constant_N_per_m": {"Ca": 125, "V": 246, "Si": 730, "O": 322}, "rms_displacement_along_one_axis_at_298_K_Å": {"Ca": 0.086, "V": 0.064, "Si": 0.062, "O": 0.08}, "rms_displacement_along_one_axis_at_0_K_Å": {"Ca": 0.049, "V": 0.039, "Si": 0.04, "O": 0.055}, "rms_displacement_by_axis_at_298_K_Å": {"Ca": {"a": 0.101, "b": 0.078, "c": 0.085}, "V": {"a": 0.063, "b": 0.064, "c": 0.067}, "Si": {"a": 0.061, "b": 0.065, "c": 0.061}, "O": {"a": 0.079, "b": 0.084, "c": 0.079}}}, "structure": {"cell": {"a": 9.926, "b": 9.01, "c": 5.236, "beta": 104.89}, "sites": [["Ca", "4e", 0, 0.2005, 0.25], ["V", "4e", 0, 0.5881, 0.25], ["Si", "8f", 0.2109, 0.0933, 0.7666], ["O", "8f", 0.1218, 0.4082, 0.1519], ["O", "8f", 0.1364, 0.2472, 0.6746], ["O", "8f", 0.1496, 0.02, 0.0068]], "relaxed_in": "r²SCAN+U (U = 1 eV on V)", "starting_structure": "a calculated one from the Materials Project"}, "ground_state": {"method": "r²SCAN+U", "program": "dft", "energy_above_hull_meV_per_atom": 0, "magnetic_order": "antiferromagnetic"}, "notes_on_the_results": {"notes": ["The zone's boundary is listed only where a wave doubles the cell. The softest mode there has 31% of its kinetic energy on O, 30% on Ca, 22% on Si and 18% on V. Ca moves furthest.", "The forces are those of its calculated antiferromagnetic order at 0 K."]}, "run_times": {"this_property": ["r²SCAN+U single point, 139 runs (spin-polarised): from 14 s (20 atoms, 96 k-points) to 57 s (40 atoms, 48 k-points) on 16 vCPUs (AMD EPYC), summing to 89 min.", "PBEsol+U single point (20 atoms, 48 k-points, spin-polarised): 26 s on 4 vCPUs (AMD EPYC).", "PBEsol+U single point (20 atoms, 180 k-points, spin-polarised): 21 s on 16 vCPUs (AMD EPYC).", "PBEsol+U relaxation (20 atoms, 48 k-points, spin-polarised, 6 steps): 14 s on 16 vCPUs (AMD EPYC).", "PBEsol+U single point with band energies, 2 runs (20 atoms, 180 k-points, spin-polarised): 25 s (bands at 20 k-points) and 32 s (bands at 97 k-points) on 16 vCPUs (AMD EPYC).", "PBEsol+U DFPT permittivity and Born charges with their ground state (20 atoms, 75 k-points, further k-points of its own for the field's response, spin-polarised): 74 s on 16 vCPUs (AMD EPYC).", "phonopy, phonon spectrum and thermal properties from given force constants (20 atoms): 17 s on 4 vCPUs (Intel Xeon).", "phonopy, phonon density of states from given force constants (20 atoms): 6 s on 4 vCPUs (Intel Xeon).", "phonopy, phonon dispersion from given force constants (20 atoms): 2 s on 4 vCPUs (Intel Xeon).", "Together these used 25 vCPU-hours."]}}